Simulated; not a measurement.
{"material": "amorphous Y₀.₉Al₀.₁O₁.₅ on GaAs", "family": "amorphous oxides melted in DFT on cubic channels", "design": {"channel": "GaAs", "host": "Y", "guest": "Al", "share": 0.1, "nitrogen": 0}, "what": "one periodic stack of amorphous Y₀.₉Al₀.₁O₁.₅ and GaAs(001), with two interfaces", "formula": "Al5Ga48Y45As40O87", "method": "A stack is periodic, with two abrupt interfaces on GaAs(001), and has no native oxide, interlayer, hydrogen or fixed charge. Both of the channel's faces end in Ga. The insulator has just enough extra anions to take the electrons of the faces' cut bonds. The insulator was first melted and quenched between the faces by the learned potential PET-MAD. It was melted again by Langevin dynamics in r²SCAN (420 eV, Γ point, steps of 3 fs, every mass set to 25 u), for 3.6 ps at 4500 K, and cooled over 8.1 ps. The channel was held as the potential had left it, and its outer three planes were freed below 1100 K. Then r²SCAN relaxed it for up to about eight steps at one k-point, with the channel's inner planes held, and lined up the two sides by the potentials at their atoms. The insulator's edges are medians over 6 cells of the glass alone, which PET-MAD quenched and r²SCAN relaxed. They are from PBE0 with 1/ε∞ of exact exchange, in one snapshot of PET-MAD's zero-point and 300 K vibrations. The channel's edges are HSE06's at r²SCAN's lattice, with the valence edge raised as spin–orbit coupling raises r²SCAN's. The code is our DFT code, but for the channel's lattice and spin–orbit shift and the glass's ε∞, which are VASP's.", "check_against_measurements": {"summary": "This method failed its check, on eight pairs whose measured values were already known, all by internal photoemission in one group. The insulator's conduction edge over the channel's valence edge was 0.46 eV off about its mean miss (root mean square), where 0.35 was asked. The same stacks gave about 0.6 without the DFT melt, and one value for every pair would give 0.22. The edge lay 0.4 eV too low on silicon, on average, with ZrO₂'s 0.9 eV too low, and 0.4 eV too high on Ge and GaAs. Barriers for holes weren't scored. The channel's gap, which the barrier for electrons subtracts, is unchecked, as are the density, the permittivity and the bonds.", "properties": {}}, "caveats": ["The channel's faces keep much of the shape that the potential gave them. In trials, about three quarters of silicon's bonds to the insulator outlasted the DFT melt, and a third of Ge's and GaAs's. A silica-rich glass may melt only in part, as half or more of a silica layer's bonds outlasted it too.", "A stack has a gap if r²SCAN gives it over 0.3 eV at its one k-point. The others are averaged in, and the mean is unsound if they are the majority.", "By our own rule, a cell is partly crystallised if its cations' strongest Bragg peak is over half a perfect crystal's. Glassy ones have 0.15 to 0.4 of it, and some lie between.", "The hybrid's gaps of these glasses can miss those of real films by about 2 eV either way. Silica's is 9.9 eV against a measured 8.9 (Afanas'ev and Stesmans, 2000)."], "this_stack": {"electron_barrier_ev": 1.739, "hole_barrier_ev": 2.873, "r2scan_gap_at_one_k_point_ev": 1.58}, "mean_of_all_stacks": {"electron_barrier_ev": 1.904, "hole_barrier_ev": 2.707, "percent_with_a_gap": 100.0}, "partly_crystallised": false, "strongest_bragg_peak_of_the_cations": 0.4, "mean_atom_of_the_channel_faces": {"bonds_to_insulator_anions": 1.938, "bonds_to_insulator_cations": 0.0, "bonds_along_the_face": 0.0, "share_with_under_four_bonds": 0.062}, "largest_force_left_ev_angstrom": 0.114, "without_the_dft_melt": {"electron_barrier_ev": 2.36, "hole_barrier_ev": 2.252}, "share_of_face_bonds_that_outlasted_the_dft_melt": 0.56, "share_of_insulator_bonds_that_outlasted_it": 0.15, "oxygen_oxygen_bonds": 0, "structure_from_learned_potential": {"lattice_angstrom": [[11.336, 0.0, 0.0], [0.0, 11.336, 0.0], [0.0, 0.0, 32.206]], "sites_fractional": [["Ga", 0.9846, 0.9611, 0.4345], ["Ga", 0.2762, 0.2799, 0.4459], ["Ga", 0.0134, 0.5133, 0.4406], ["Ga", 0.2167, 0.7264, 0.4455], ["Ga", 0.5238, 0.0228, 0.4397], ["Ga", 0.7381, 0.2384, 0.4368], ["Ga", 0.4657, 0.4982, 0.4451], ["Ga", 0.7555, 0.7779, 0.4428], ["As", 0.1298, 0.3759, 0.3984], ["As", 0.3732, 0.1303, 0.3996], ["As", 0.1274, 0.8618, 0.3938], ["As", 0.3645, 0.6293, 0.398], ["As", 0.619, 0.3847, 0.4005], ["As", 0.8805, 0.1226, 0.3962], ["As", 0.6246, 0.8802, 0.3951], ["As", 0.8669, 0.626, 0.4003], ["Ga", 0.0043, 0.2515, 0.3526], ["Ga", 0.2517, 0.0016, 0.3529], ["Ga", 0.9933, 0.7429, 0.352], ["Ga", 0.2494, 0.5004, 0.352], ["Ga", 0.501, 0.2537, 0.3539], ["Ga", 0.7516, 0.0011, 0.351], ["Ga", 0.4983, 0.7497, 0.3529], ["Ga", 0.7482, 0.5002, 0.354], ["As", 0.125, 0.125, 0.308], ["As", 0.375, 0.375, 0.308], ["As", 0.125, 0.625, 0.308], ["As", 0.375, 0.875, 0.308], ["As", 0.625, 0.125, 0.308], ["As", 0.875, 0.375, 0.308], ["As", 0.625, 0.625, 0.308], ["As", 0.875, 0.875, 0.308], ["Ga", 0.0, 0.0, 0.264], ["Ga", 0.25, 0.25, 0.264], ["Ga", 0.0, 0.5, 0.264], ["Ga", 0.25, 0.75, 0.264], ["Ga", 0.5, 0.0, 0.264], ["Ga", 0.75, 0.25, 0.264], ["Ga", 0.5, 0.5, 0.264], ["Ga", 0.75, 0.75, 0.264], ["As", 0.125, 0.375, 0.22], ["As", 0.375, 0.125, 0.22], ["As", 0.125, 0.875, 0.22], ["As", 0.375, 0.625, 0.22], ["As", 0.625, 0.375, 0.22], ["As", 0.875, 0.125, 0.22], ["As", 0.625, 0.875, 0.22], ["As", 0.875, 0.625, 0.22], ["Ga", 0.0, 0.25, 0.176], ["Ga", 0.25, 0.0, 0.176], ["Ga", 0.0, 0.75, 0.176], ["Ga", 0.25, 0.5, 0.176], ["Ga", 0.5, 0.25, 0.176], ["Ga", 0.75, 0.0, 0.176], ["Ga", 0.5, 0.75, 0.176], ["Ga", 0.75, 0.5, 0.176], ["As", 0.125, 0.125, 0.132], ["As", 0.375, 0.375, 0.132], ["As", 0.125, 0.625, 0.132], ["As", 0.375, 0.875, 0.132], ["As", 0.625, 0.125, 0.132], ["As", 0.875, 0.375, 0.132], ["As", 0.625, 0.625, 0.132], ["As", 0.875, 0.875, 0.132], ["Ga", 0.0008, 0.0015, 0.089], ["Ga", 0.2493, 0.2559, 0.0853], ["Ga", 0.0029, 0.4946, 0.0859], ["Ga", 0.2583, 0.7463, 0.0888], ["Ga", 0.4993, 0.001, 0.0877], ["Ga", 0.7483, 0.2566, 0.0878], ["Ga", 0.4991, 0.5049, 0.0865], ["Ga", 0.7522, 0.7494, 0.0899], ["As", 0.1326, 0.382, 0.0363], ["As", 0.3917, 0.1368, 0.0376], ["As", 0.1358, 0.8753, 0.0466], ["As", 0.3809, 0.6359, 0.0414], ["As", 0.6348, 0.391, 0.0423], ["As", 0.8867, 0.1407, 0.0463], ["As", 0.628, 0.8738, 0.0466], ["As", 0.874, 0.6256, 0.045], ["Ga", 0.0204, 0.2358, 0.9946], ["Ga", 0.2242, 0.0351, 0.0091], ["Ga", 0.9951, 0.7603, 0.0068], ["Ga", 0.274, 0.508, 0.9926], ["Ga", 0.4988, 0.3041, 0.9937], ["Ga", 0.7759, 0.9913, 0.0124], ["Ga", 0.5252, 0.7448, 0.996], ["Ga", 0.7318, 0.5432, 0.9951], ["Y", 0.9607, 0.3547, 0.8132], ["Y", 0.4843, 0.4281, 0.5391], ["O", 0.7471, 0.0275, 0.9563], ["O", 0.4032, 0.8244, 0.7289], ["O", 0.0471, 0.1989, 0.6543], ["Y", 0.2026, 0.904, 0.6184], ["Y", 0.7389, 0.384, 0.7381], ["Y", 0.4675, 0.9855, 0.7006], ["O", 0.8564, 0.3425, 0.6847], ["Al", 0.1622, 0.708, 0.9228], ["Y", 0.8038, 0.3558, 0.9123], ["O", 0.3914, 0.3746, 0.8778], ["Y", 0.7115, 0.9165, 0.6123], ["Al", 0.6934, 0.7171, 0.5401], ["O", 0.5639, 0.405, 0.6945], ["O", 0.3141, 0.331, 0.7045], ["O", 0.8716, 0.0702, 0.5364], ["O", 0.2019, 0.2088, 0.491], ["O", 0.5847, 0.4413, 0.7773], ["Y", 0.5571, 0.0467, 0.9514], ["O", 0.1155, 0.4851, 0.8107], ["O", 0.5734, 0.8814, 0.6557], ["Y", 0.1712, 0.8628, 0.8452], ["Y", 0.9969, 0.1866, 0.4981], ["Y", 0.691, 0.1426, 0.5255], ["O", 0.3251, 0.0295, 0.6492], ["O", 0.7484, 0.5796, 0.5542], ["O", 0.8955, 0.8871, 0.9994], ["Y", 0.902, 0.9241, 0.934], ["O", 0.4587, 0.9662, 0.4878], ["Y", 0.4978, 0.4927, 0.9142], ["Y", 0.9914, 0.6378, 0.7913], ["O", 0.546, 0.1675, 0.8049], ["Y", 0.2108, 0.3231, 0.5546], ["Y", 0.5043, 0.8321, 0.7893], ["O", 0.3896, 0.2705, 0.564], ["O", 0.0252, 0.745, 0.9502], ["O", 0.9621, 0.1937, 0.8548], ["O", 0.3514, 0.589, 0.6765], ["Y", 0.9109, 0.6284, 0.8993], ["O", 0.8372, 0.6942, 0.835], ["Y", 0.8991, 0.6576, 0.5918], ["O", 0.8681, 0.0241, 0.7382], ["O", 0.2774, 0.8098, 0.4888], ["O", 0.0417, 0.5804, 0.6369], ["O", 0.3855, 0.3754, 0.4718], ["Y", 0.4743, 0.2733, 0.7512], ["Al", 0.7632, 0.8261, 0.8525], ["O", 0.0808, 0.2821, 0.7607], ["O", 0.829, 0.2949, 0.5997], ["Y", 0.9936, 0.3806, 0.6299], ["O", 0.6605, 0.4612, 0.8798], ["Al", 0.9549, 0.0426, 0.8415], ["O", 0.2417, 0.1432, 0.8553], ["Y", 0.1052, 0.1646, 0.9021], ["O", 0.8049, 0.7961, 0.9047], ["Y", 0.2663, 0.0071, 0.4985], ["O", 0.3199, 0.3205, 0.7938], ["O", 0.7908, 0.0712, 0.6406], ["Y", 0.6965, 0.2361, 0.6528], ["O", 0.3583, 0.1129, 0.7376], ["O", 0.2513, 0.8265, 0.9089], ["O", 0.601, 0.6165, 0.9715], ["O", 0.3058, 0.7518, 0.6085], ["O", 0.802, 0.8128, 0.5603], ["Y", 0.5036, 0.568, 0.7283], ["O", 0.1187, 0.0747, 0.7252], ["O", 0.0305, 0.9419, 0.5911], ["O", 0.6366, 0.1253, 0.46], ["O", 0.8927, 0.756, 0.7415], ["Y", 0.7124, 0.0903, 0.7753], ["O", 0.1322, 0.1167, 0.9729], ["O", 0.0404, 0.2406, 0.5594], ["O", 0.1229, 0.8244, 0.6873], ["Y", 0.309, 0.4972, 0.8343], ["O", 0.8206, 0.9673, 0.8361], ["Y", 0.4173, 0.3885, 0.6496], ["O", 0.6508, 0.1975, 0.7218], ["Y", 0.4345, 0.1019, 0.5928], ["O", 0.5042, 0.2117, 0.6428], ["Y", 0.4404, 0.8261, 0.8897], ["O", 0.8353, 0.2499, 0.7744], ["Y", 0.7093, 0.7884, 0.7117], ["Y", 0.2107, 0.1481, 0.7849], ["Y", 0.9508, 0.1866, 0.7187], ["Y", 0.229, 0.1688, 0.6819], ["O", 0.4823, 0.0337, 0.8941], ["Y", 0.9842, 0.6947, 0.6859], ["Y", 0.8218, 0.404, 0.5399], ["O", 0.6064, 0.042, 0.5735], ["O", 0.0665, 0.0043, 0.4839], ["Y", 0.6853, 0.5624, 0.8193], ["O", 0.1283, 0.7794, 0.7829], ["O", 0.83, 0.7645, 0.6494], ["O", 0.9102, 0.4506, 0.8713], ["O", 0.6608, 0.7551, 0.4885], ["O", 0.5633, 0.7571, 0.5672], ["O", 0.396, 0.4139, 0.9728], ["O", 0.5723, 0.2459, 0.9473], ["Y", 0.9443, 0.1147, 0.6014], ["O", 0.6109, 0.812, 0.8471], ["O", 0.8261, 0.5064, 0.9508], ["Y", 0.4631, 0.7729, 0.5079], ["O", 0.0298, 0.99, 0.8881], ["O", 0.9822, 0.4533, 0.4929], ["O", 0.1155, 0.618, 0.4683], ["O", 0.4396, 0.52, 0.5981], ["O", 0.6098, 0.6525, 0.681], ["O", 0.0884, 0.5841, 0.7292], ["Y", 0.2482, 0.7161, 0.7288], ["Y", 0.4321, 0.1943, 0.8582], ["O", 0.4253, 0.6236, 0.8726], ["O", 0.0251, 0.704, 0.5432], ["Y", 0.1993, 0.4331, 0.7476], ["O", 0.3347, 0.5744, 0.7693], ["O", 0.206, 0.513, 0.5451], ["O", 0.8434, 0.4957, 0.7829], ["O", 0.3537, 0.8717, 0.8293], ["O", 0.9735, 0.4864, 0.5703], ["O", 0.6394, 0.3247, 0.5389], ["O", 0.9644, 0.2592, 0.9424], ["O", 0.8786, 0.8676, 0.4632], ["O", 0.4884, 0.5812, 0.4938], ["O", 0.2225, 0.5858, 0.9473], ["Y", 0.4871, 0.6979, 0.631], ["Al", 0.0685, 0.5618, 0.524], ["O", 0.8219, 0.2662, 0.4856], ["Y", 0.9611, 0.8862, 0.5296], ["O", 0.2095, 0.3774, 0.6223], ["Y", 0.023, 0.9181, 0.7462], ["O", 0.0684, 0.0064, 0.8067], ["O", 0.6176, 0.6866, 0.7674], ["O", 0.0859, 0.6886, 0.8734], ["Y", 0.2288, 0.5752, 0.6115], ["O", 0.6131, 0.9393, 0.7473], ["O", 0.4943, 0.8563, 0.957], ["O", 0.2834, 0.0038, 0.5626]]}, "structure_after_r2scan_melt": {"lattice_angstrom": [[11.336, 0.0, 0.0], [0.0, 11.336, 0.0], [0.0, 0.0, 32.206]], "sites_fractional": [["Ga", 0.9811, 0.9536, 0.4457], ["Ga", 0.2854, 0.2625, 0.4477], ["Ga", 0.0321, 0.5339, 0.4322], ["Ga", 0.2449, 0.7135, 0.4433], ["Ga", 0.5196, 0.032, 0.436], ["Ga", 0.7533, 0.2224, 0.434], ["Ga", 0.5024, 0.4606, 0.4433], ["Ga", 0.7406, 0.7734, 0.4498], ["As", 0.1326, 0.3722, 0.4003], ["As", 0.3724, 0.1325, 0.3952], ["As", 0.1325, 0.8581, 0.3998], ["As", 0.3862, 0.605, 0.4003], ["As", 0.6317, 0.3632, 0.3949], ["As", 0.8917, 0.1032, 0.3963], ["As", 0.6228, 0.8772, 0.3978], ["As", 0.8626, 0.6288, 0.4016], ["Ga", 0.0016, 0.2479, 0.3543], ["Ga", 0.2486, 0.997, 0.3535], ["Ga", 0.9955, 0.7512, 0.3535], ["Ga", 0.2542, 0.4993, 0.352], ["Ga", 0.4986, 0.2504, 0.35], ["Ga", 0.7495, 0.9966, 0.352], ["Ga", 0.4995, 0.7488, 0.3541], ["Ga", 0.7474, 0.5001, 0.353], ["As", 0.125, 0.125, 0.308], ["As", 0.375, 0.375, 0.308], ["As", 0.125, 0.625, 0.308], ["As", 0.375, 0.875, 0.308], ["As", 0.625, 0.125, 0.308], ["As", 0.875, 0.375, 0.308], ["As", 0.625, 0.625, 0.308], ["As", 0.875, 0.875, 0.308], ["Ga", 0.0, 0.0, 0.264], ["Ga", 0.25, 0.25, 0.264], ["Ga", 0.0, 0.5, 0.264], ["Ga", 0.25, 0.75, 0.264], ["Ga", 0.5, 0.0, 0.264], ["Ga", 0.75, 0.25, 0.264], ["Ga", 0.5, 0.5, 0.264], ["Ga", 0.75, 0.75, 0.264], ["As", 0.125, 0.375, 0.22], ["As", 0.375, 0.125, 0.22], ["As", 0.125, 0.875, 0.22], ["As", 0.375, 0.625, 0.22], ["As", 0.625, 0.375, 0.22], ["As", 0.875, 0.125, 0.22], ["As", 0.625, 0.875, 0.22], ["As", 0.875, 0.625, 0.22], ["Ga", 0.0, 0.25, 0.176], ["Ga", 0.25, 0.0, 0.176], ["Ga", 0.0, 0.75, 0.176], ["Ga", 0.25, 0.5, 0.176], ["Ga", 0.5, 0.25, 0.176], ["Ga", 0.75, 0.0, 0.176], ["Ga", 0.5, 0.75, 0.176], ["Ga", 0.75, 0.5, 0.176], ["As", 0.125, 0.125, 0.132], ["As", 0.375, 0.375, 0.132], ["As", 0.125, 0.625, 0.132], ["As", 0.375, 0.875, 0.132], ["As", 0.625, 0.125, 0.132], ["As", 0.875, 0.375, 0.132], ["As", 0.625, 0.625, 0.132], ["As", 0.875, 0.875, 0.132], ["Ga", 0.9993, 0.0031, 0.0898], ["Ga", 0.2499, 0.251, 0.085], ["Ga", 0.002, 0.4945, 0.086], ["Ga", 0.2578, 0.752, 0.0868], ["Ga", 0.4971, 0.006, 0.0853], ["Ga", 0.7389, 0.2574, 0.0882], ["Ga", 0.5021, 0.507, 0.0859], ["Ga", 0.753, 0.7439, 0.0879], ["As", 0.135, 0.3886, 0.0391], ["As", 0.3721, 0.1267, 0.0356], ["As", 0.1289, 0.8802, 0.048], ["As", 0.3867, 0.6372, 0.038], ["As", 0.6286, 0.3933, 0.0363], ["As", 0.8745, 0.1372, 0.0489], ["As", 0.6277, 0.8734, 0.0462], ["As", 0.8702, 0.6196, 0.0419], ["Ga", 0.0033, 0.2473, 0.0038], ["Ga", 0.2016, 0.0308, 0.9968], ["Ga", 0.9853, 0.7699, 0.0085], ["Ga", 0.2824, 0.5037, 0.9931], ["Ga", 0.4812, 0.2879, 0.9968], ["Ga", 0.7712, 0.9911, 0.008], ["Ga", 0.5345, 0.7533, 0.9929], ["Ga", 0.7408, 0.5441, 0.9854], ["Y", 0.7837, 0.1192, 0.7092], ["Y", 0.5183, 0.1933, 0.5148], ["O", 0.9124, 0.3185, 0.963], ["O", 0.3898, 0.9991, 0.6499], ["O", 0.9659, 0.5497, 0.598], ["Y", 0.0694, 0.6294, 0.5375], ["Y", 0.6966, 0.6576, 0.8912], ["Y", 0.8107, 0.6677, 0.5908], ["O", 0.8527, 0.1672, 0.7755], ["Al", 0.9223, 0.4177, 0.9199], ["Y", 0.2601, 0.3901, 0.9074], ["O", 0.7877, 0.5781, 0.7449], ["Y", 0.51, 0.8953, 0.6893], ["Al", 0.5636, 0.3875, 0.5791], ["O", 0.4424, 0.2597, 0.682], ["O", 0.6909, 0.3629, 0.8058], ["O", 0.6276, 0.3135, 0.623], ["O", 0.209, 0.1996, 0.4928], ["O", 0.8774, 0.0749, 0.6186], ["Y", 0.6732, 0.1654, 0.8068], ["O", 0.3083, 0.4736, 0.8435], ["O", 0.8117, 0.8632, 0.5649], ["Y", 0.1437, 0.8632, 0.8272], ["Y", 0.2391, 0.2518, 0.5641], ["Y", 0.9948, 0.2073, 0.5046], ["O", 0.2393, 0.5416, 0.741], ["O", 0.8557, 0.317, 0.4657], ["O", 0.8912, 0.8967, 0.9916], ["Y", 0.6249, 0.9524, 0.9064], ["O", 0.8737, 0.7856, 0.6399], ["Y", 0.7702, 0.2063, 0.9293], ["Y", 0.8516, 0.3759, 0.7706], ["O", 0.7234, 0.0394, 0.9567], ["Y", 0.7408, 0.9354, 0.6259], ["Y", 0.9967, 0.9427, 0.9367], ["O", 0.2155, 0.2605, 0.6324], ["O", 0.8113, 0.5248, 0.9325], ["O", 0.1316, 0.0749, 0.8169], ["O", 0.9953, 0.0838, 0.7017], ["Y", 0.6398, 0.6092, 0.7855], ["O", 0.6212, 0.1959, 0.7389], ["Y", 0.7482, 0.7134, 0.6926], ["O", 0.1781, 0.2281, 0.8855], ["O", 0.4399, 0.0281, 0.4855], ["O", 0.4383, 0.284, 0.5713], ["O", 0.4205, 0.3342, 0.4702], ["Y", 0.4256, 0.1535, 0.7391], ["Al", 0.5111, 0.2011, 0.9062], ["O", 0.0251, 0.8502, 0.8773], ["O", 0.8065, 0.3307, 0.7048], ["Y", 0.5952, 0.3737, 0.6936], ["O", 0.5848, 0.7335, 0.729], ["Al", 0.1003, 0.5717, 0.7169], ["O", 0.0986, 0.9549, 0.6305], ["Y", 0.496, 0.3865, 0.8231], ["O", 0.4371, 0.0647, 0.9011], ["Y", 0.2607, 0.9699, 0.5041], ["O", 0.7803, 0.6959, 0.8257], ["O", 0.6234, 0.7833, 0.6411], ["Y", 0.281, 0.8905, 0.6098], ["O", 0.4569, 0.1968, 0.8052], ["O", 0.5751, 0.2466, 0.9526], ["O", 0.9394, 0.3166, 0.6219], ["O", 0.8945, 0.3447, 0.5435], ["O", 0.8761, 0.605, 0.5239], ["Y", 0.3976, 0.6485, 0.855], ["O", 0.1173, 0.8066, 0.5543], ["O", 0.1289, 0.4186, 0.5533], ["O", 0.6445, 0.1239, 0.4625], ["O", 0.6289, 0.0582, 0.6618], ["Y", 0.1026, 0.6587, 0.9036], ["O", 0.0724, 0.1191, 0.9795], ["O", 0.3254, 0.7789, 0.4863], ["O", 0.4428, 0.5006, 0.672], ["Y", 0.9395, 0.6813, 0.7816], ["O", 0.089, 0.6444, 0.823], ["Y", 0.2751, 0.3701, 0.683], ["O", 0.7458, 0.5638, 0.6484], ["Y", 0.4854, 0.6502, 0.6265], ["O", 0.0672, 0.1559, 0.5669], ["Y", 0.3486, 0.8901, 0.9121], ["O", 0.8999, 0.061, 0.8879], ["Y", 0.4913, 0.8892, 0.808], ["Y", 0.0095, 0.2032, 0.8594], ["Y", 0.9865, 0.8839, 0.6829], ["Y", 0.4896, 0.147, 0.6262], ["O", 0.5699, 0.5533, 0.8502], ["Y", 0.9037, 0.4569, 0.6642], ["Y", 0.7689, 0.455, 0.5032], ["O", 0.0304, 0.7104, 0.7132], ["O", 0.0608, 0.0059, 0.4926], ["Y", 0.8507, 0.9042, 0.8433], ["O", 0.798, 0.9187, 0.6986], ["O", 0.5152, 0.4769, 0.7554], ["O", 0.8692, 0.3184, 0.8821], ["O", 0.6384, 0.7932, 0.496], ["O", 0.5611, 0.5437, 0.5736], ["O", 0.353, 0.3658, 0.9717], ["O", 0.6419, 0.1661, 0.8792], ["Y", 0.7841, 0.2152, 0.5809], ["O", 0.4178, 0.2968, 0.8804], ["O", 0.6295, 0.6475, 0.965], ["Y", 0.7199, 0.9668, 0.5163], ["O", 0.0359, 0.7485, 0.956], ["O", 0.6524, 0.3264, 0.5378], ["O", 0.1203, 0.6219, 0.468], ["O", 0.0077, 0.5057, 0.755], ["O", 0.4042, 0.7512, 0.5768], ["O", 0.6636, 0.9702, 0.827], ["Y", 0.1503, 0.4739, 0.8015], ["Y", 0.31, 0.1349, 0.8484], ["O", 0.0611, 0.466, 0.9006], ["O", 0.8566, 0.0958, 0.5292], ["Y", 0.0545, 0.1507, 0.639], ["O", 0.4329, 0.7068, 0.7929], ["O", 0.3801, 0.7537, 0.6728], ["O", 0.0308, 0.3148, 0.8015], ["O", 0.2523, 0.5686, 0.9413], ["O", 0.0993, 0.4748, 0.6754], ["O", 0.237, 0.2396, 0.7354], ["O", 0.4967, 0.8588, 0.9534], ["O", 0.8482, 0.8854, 0.4673], ["O", 0.627, 0.0806, 0.5662], ["O", 0.5187, 0.7938, 0.8744], ["Y", 0.487, 0.6941, 0.5178], ["Al", 0.9951, 0.4023, 0.5799], ["O", 0.2958, 0.0385, 0.5631], ["Y", 0.9934, 0.9635, 0.5638], ["O", 0.3277, 0.9435, 0.8378], ["Y", 0.0701, 0.1627, 0.7607], ["O", 0.9751, 0.8647, 0.7913], ["O", 0.7665, 0.8339, 0.8998], ["O", 0.252, 0.752, 0.8778], ["Y", 0.4076, 0.629, 0.7281], ["O", 0.4457, 0.9681, 0.7477], ["O", 0.2011, 0.9531, 0.9463], ["O", 0.5833, 0.5425, 0.4828]]}, "structure_after_r2scan": {"lattice_angstrom": [[11.336, 0.0, 0.0], [0.0, 11.336, 0.0], [0.0, 0.0, 32.206]], "sites_fractional": [["Ga", 0.9801, 0.9569, 0.4464], ["Ga", 0.2819, 0.2641, 0.4475], ["Ga", 0.0305, 0.5339, 0.4317], ["Ga", 0.2418, 0.7167, 0.445], ["Ga", 0.5212, 0.0325, 0.437], ["Ga", 0.7523, 0.2257, 0.4345], ["Ga", 0.4987, 0.4605, 0.4436], ["Ga", 0.7385, 0.7771, 0.4497], ["As", 0.1329, 0.3704, 0.4005], ["As", 0.3709, 0.13, 0.3951], ["As", 0.1275, 0.8605, 0.401], ["As", 0.3786, 0.6063, 0.4005], ["As", 0.6291, 0.3626, 0.3945], ["As", 0.8882, 0.1054, 0.3965], ["As", 0.6189, 0.8764, 0.3967], ["As", 0.8594, 0.6307, 0.4028], ["Ga", 0.0002, 0.247, 0.3536], ["Ga", 0.2461, 0.9957, 0.3534], ["Ga", 0.9966, 0.7483, 0.3536], ["Ga", 0.2512, 0.4981, 0.3525], ["Ga", 0.4977, 0.2488, 0.3504], ["Ga", 0.7493, 0.9963, 0.352], ["Ga", 0.4945, 0.7448, 0.3539], ["Ga", 0.7488, 0.4984, 0.353], ["As", 0.125, 0.125, 0.308], ["As", 0.375, 0.375, 0.308], ["As", 0.125, 0.625, 0.308], ["As", 0.375, 0.875, 0.308], ["As", 0.625, 0.125, 0.308], ["As", 0.875, 0.375, 0.308], ["As", 0.625, 0.625, 0.308], ["As", 0.875, 0.875, 0.308], ["Ga", 0.0, 0.0, 0.264], ["Ga", 0.25, 0.25, 0.264], ["Ga", 0.0, 0.5, 0.264], ["Ga", 0.25, 0.75, 0.264], ["Ga", 0.5, 0.0, 0.264], ["Ga", 0.75, 0.25, 0.264], ["Ga", 0.5, 0.5, 0.264], ["Ga", 0.75, 0.75, 0.264], ["As", 0.125, 0.375, 0.22], ["As", 0.375, 0.125, 0.22], ["As", 0.125, 0.875, 0.22], ["As", 0.375, 0.625, 0.22], ["As", 0.625, 0.375, 0.22], ["As", 0.875, 0.125, 0.22], ["As", 0.625, 0.875, 0.22], ["As", 0.875, 0.625, 0.22], ["Ga", 0.0, 0.25, 0.176], ["Ga", 0.25, 0.0, 0.176], ["Ga", 0.0, 0.75, 0.176], ["Ga", 0.25, 0.5, 0.176], ["Ga", 0.5, 0.25, 0.176], ["Ga", 0.75, 0.0, 0.176], ["Ga", 0.5, 0.75, 0.176], ["Ga", 0.75, 0.5, 0.176], ["As", 0.125, 0.125, 0.132], ["As", 0.375, 0.375, 0.132], ["As", 0.125, 0.625, 0.132], ["As", 0.375, 0.875, 0.132], ["As", 0.625, 0.125, 0.132], ["As", 0.875, 0.375, 0.132], ["As", 0.625, 0.625, 0.132], ["As", 0.875, 0.875, 0.132], ["Ga", 0.9978, 0.0034, 0.089], ["Ga", 0.25, 0.2531, 0.0842], ["Ga", 0.0022, 0.4966, 0.0857], ["Ga", 0.2533, 0.7512, 0.0866], ["Ga", 0.4928, 0.0043, 0.0852], ["Ga", 0.7416, 0.2604, 0.0869], ["Ga", 0.5008, 0.5053, 0.085], ["Ga", 0.7501, 0.7484, 0.0886], ["As", 0.1333, 0.3875, 0.0383], ["As", 0.3706, 0.1294, 0.0359], ["As", 0.1282, 0.8827, 0.0469], ["As", 0.3867, 0.6395, 0.0386], ["As", 0.6298, 0.3931, 0.0376], ["As", 0.8715, 0.1351, 0.0482], ["As", 0.6277, 0.875, 0.0464], ["As", 0.8697, 0.6214, 0.0427], ["Ga", 0.0039, 0.2453, 0.0026], ["Ga", 0.2031, 0.0305, 0.9958], ["Ga", 0.9845, 0.7686, 0.0081], ["Ga", 0.2841, 0.506, 0.9919], ["Ga", 0.4832, 0.2863, 0.996], ["Ga", 0.7691, 0.9868, 0.007], ["Ga", 0.5356, 0.7517, 0.9936], ["Ga", 0.7417, 0.5416, 0.9863], ["Y", 0.7836, 0.1163, 0.7092], ["Y", 0.5159, 0.1968, 0.5162], ["O", 0.9117, 0.3162, 0.9623], ["O", 0.3887, 0.9961, 0.6471], ["O", 0.9605, 0.5485, 0.5996], ["Y", 0.0606, 0.6275, 0.5385], ["Y", 0.6961, 0.6565, 0.8931], ["Y", 0.8052, 0.6644, 0.5928], ["O", 0.8536, 0.1654, 0.7746], ["Al", 0.9238, 0.4169, 0.9195], ["Y", 0.2641, 0.3868, 0.9072], ["O", 0.7876, 0.5832, 0.7451], ["Y", 0.5026, 0.8931, 0.6885], ["Al", 0.5639, 0.3887, 0.5796], ["O", 0.4459, 0.2588, 0.6817], ["O", 0.6907, 0.356, 0.8063], ["O", 0.6312, 0.3159, 0.6229], ["O", 0.2125, 0.1992, 0.4937], ["O", 0.871, 0.0749, 0.6216], ["Y", 0.6734, 0.1582, 0.8072], ["O", 0.3112, 0.4704, 0.8418], ["O", 0.8059, 0.8659, 0.5659], ["Y", 0.1463, 0.8596, 0.8271], ["Y", 0.2359, 0.2544, 0.5645], ["Y", 0.9915, 0.2074, 0.5054], ["O", 0.2387, 0.5384, 0.7409], ["O", 0.8511, 0.3193, 0.4659], ["O", 0.8927, 0.895, 0.9906], ["Y", 0.6225, 0.9488, 0.9065], ["O", 0.8768, 0.7809, 0.6404], ["Y", 0.7769, 0.1994, 0.9268], ["Y", 0.8536, 0.3691, 0.7717], ["O", 0.7206, 0.0367, 0.9561], ["Y", 0.7413, 0.9343, 0.6277], ["Y", 0.0008, 0.9409, 0.9355], ["O", 0.2182, 0.2558, 0.6319], ["O", 0.8138, 0.5253, 0.933], ["O", 0.1324, 0.0714, 0.8169], ["O", 0.9984, 0.0827, 0.7022], ["Y", 0.6396, 0.6132, 0.7868], ["O", 0.6208, 0.1868, 0.739], ["Y", 0.7467, 0.714, 0.694], ["O", 0.1829, 0.2279, 0.8845], ["O", 0.4438, 0.0295, 0.4874], ["O", 0.436, 0.2925, 0.5716], ["O", 0.4168, 0.3357, 0.4698], ["Y", 0.4259, 0.1532, 0.7392], ["Al", 0.5161, 0.1982, 0.9057], ["O", 0.0247, 0.8453, 0.8765], ["O", 0.804, 0.3293, 0.7055], ["Y", 0.5964, 0.3758, 0.6947], ["O", 0.5858, 0.7349, 0.7315], ["Al", 0.1021, 0.57, 0.7167], ["O", 0.097, 0.9531, 0.6292], ["Y", 0.4997, 0.3844, 0.8221], ["O", 0.4383, 0.0636, 0.9014], ["Y", 0.2597, 0.9768, 0.5029], ["O", 0.7857, 0.696, 0.8266], ["O", 0.6218, 0.7808, 0.642], ["Y", 0.2798, 0.8895, 0.6074], ["O", 0.4584, 0.1933, 0.8047], ["O", 0.579, 0.2478, 0.9516], ["O", 0.9422, 0.3148, 0.6239], ["O", 0.8905, 0.3473, 0.5454], ["O", 0.8702, 0.6068, 0.5259], ["Y", 0.3992, 0.6434, 0.8565], ["O", 0.1093, 0.8063, 0.5546], ["O", 0.1243, 0.4201, 0.5539], ["O", 0.6445, 0.1263, 0.4643], ["O", 0.6239, 0.0532, 0.6628], ["Y", 0.1027, 0.6563, 0.9032], ["O", 0.0738, 0.1171, 0.9775], ["O", 0.3258, 0.7826, 0.4875], ["O", 0.4427, 0.5015, 0.6726], ["Y", 0.9395, 0.678, 0.7811], ["O", 0.09, 0.6416, 0.8227], ["Y", 0.2751, 0.3671, 0.6831], ["O", 0.7475, 0.5617, 0.6509], ["Y", 0.4849, 0.6489, 0.6271], ["O", 0.065, 0.1562, 0.5675], ["Y", 0.3506, 0.8888, 0.9117], ["O", 0.9019, 0.0628, 0.8889], ["Y", 0.4929, 0.8846, 0.8068], ["Y", 0.0129, 0.201, 0.8591], ["Y", 0.9905, 0.8816, 0.6835], ["Y", 0.4904, 0.1473, 0.6259], ["O", 0.5723, 0.5498, 0.8513], ["Y", 0.9049, 0.457, 0.667], ["Y", 0.7649, 0.4555, 0.504], ["O", 0.0351, 0.7106, 0.7147], ["O", 0.0585, 0.009, 0.4932], ["Y", 0.85, 0.8928, 0.8436], ["O", 0.8001, 0.9152, 0.6994], ["O", 0.5208, 0.4739, 0.7558], ["O", 0.8721, 0.3172, 0.8817], ["O", 0.6366, 0.7924, 0.4954], ["O", 0.5652, 0.5442, 0.5743], ["O", 0.3589, 0.3693, 0.9712], ["O", 0.6452, 0.1595, 0.8783], ["Y", 0.7829, 0.2173, 0.583], ["O", 0.4245, 0.2967, 0.8805], ["O", 0.6293, 0.6439, 0.9643], ["Y", 0.7153, 0.969, 0.5182], ["O", 0.0365, 0.7438, 0.9556], ["O", 0.6502, 0.3298, 0.5377], ["O", 0.1188, 0.6191, 0.4692], ["O", 0.0053, 0.5012, 0.7536], ["O", 0.4031, 0.7505, 0.5769], ["O", 0.6667, 0.9649, 0.8253], ["Y", 0.1527, 0.4713, 0.8012], ["Y", 0.3149, 0.1319, 0.8486], ["O", 0.0625, 0.4634, 0.9018], ["O", 0.8537, 0.0971, 0.5304], ["Y", 0.0538, 0.1496, 0.6389], ["O", 0.4352, 0.7004, 0.7944], ["O", 0.3779, 0.7494, 0.6734], ["O", 0.0355, 0.3107, 0.8011], ["O", 0.2576, 0.566, 0.939], ["O", 0.1012, 0.4726, 0.6752], ["O", 0.2376, 0.2387, 0.7353], ["O", 0.4951, 0.8597, 0.9544], ["O", 0.8456, 0.8892, 0.4679], ["O", 0.6195, 0.0873, 0.5664], ["O", 0.5202, 0.7928, 0.8736], ["Y", 0.4866, 0.691, 0.5181], ["Al", 0.9916, 0.4039, 0.5817], ["O", 0.2969, 0.0381, 0.5628], ["Y", 0.9894, 0.9597, 0.5649], ["O", 0.3316, 0.9421, 0.838], ["Y", 0.0736, 0.1555, 0.7605], ["O", 0.9776, 0.863, 0.7905], ["O", 0.7677, 0.8283, 0.9006], ["O", 0.2532, 0.7513, 0.8774], ["Y", 0.4091, 0.6253, 0.7281], ["O", 0.4439, 0.9668, 0.7472], ["O", 0.2021, 0.9506, 0.9457], ["O", 0.5806, 0.5409, 0.4832]]}, "definitions": "The barrier for holes is the channel's valence edge less the insulator's, and that for electrons is the insulator's conduction edge less the channel's. By our own rule, the glass's valence edge passes over one filled level for every 20 anions, which in oxides usually puts it 0.2 to 0.7 eV under the highest, and with nitrogen can put it further. Its conduction edge passes over up to as many empty levels that are spread over fewer than ten atoms.", "run_times": ["r²SCAN and HSE06 on the channel's crystal in our DFT code (8 atoms): 46 s on 16 vCPUs (Intel Xeon).", "melt, quench and vibrations of the glass with PET-MAD, 6 runs (100 atoms): 1,407 to 1,757 s each on 4 vCPUs (AMD EPYC).", "r²SCAN relaxation of the glass in our DFT code, 6 runs (100 atoms): 154 to 314 s each on 16 vCPUs (AMD EPYC).", "levels of the glass in our DFT code, once with HSE06 and twice with dielectric-dependent PBE0, 6 runs (100 atoms): 286 to 358 s each on 16 vCPUs (AMD EPYC, Intel Xeon).", "melt and quench of the insulator on the channel with PET-MAD, 4 runs (225 atoms): 613 to 1,426 s each on 16 vCPUs (AMD EPYC, Intel Xeon).", "r²SCAN dynamics of the stack in our DFT code, 156 runs (225 atoms): 785 to 3,189 s each on 16 vCPUs (AMD EPYC, Intel Xeon).", "r²SCAN relaxation of the stack in our DFT code, 8 runs (225 atoms): 186 to 390 s each on 16 vCPUs (AMD EPYC, Intel Xeon)."]}